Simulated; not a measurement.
{"formula": "MoAlP", "space_group": "I4mm", "property": "orbital make-up of the electronic states", "method": {"name": "r²SCAN, with Löwdin's projections of the states", "program": "our DFT code", "known_error": "In our tests on 61 crystals, our DFT code and VASP agreed within 0.05 eV on a centre and 1 point on a share nine times in ten, but another choice of orbitals often changes a share by 10 to 60% of itself, and typically moves a centre by 0.1 eV, or by 0.3 for an early metal's d and 0.7 for a metal's p."}, "notes": ["Our DFT code projects the states on free atoms' orbitals, made orthogonal by Löwdin's method, and our own script averages over energy, so counts and shares are approximate.", "A shell's centre is the mean energy of the middle 80% of its filled states, over all its element's atoms, and its marks are the means around their 10% and 90% points. Its count includes its share of the bonds, so a formally empty shell has one too.", "Energies are from the Fermi level, and states are counted down to −17 eV. A shell may have gaps between its marks, so its centre is a mean and needn't be a level. Weight in a distant band can pull a mark far out, and the centre too.", "Densities of states are of both spins, and are converged to about 5%, except beside narrow peaks and in dips. Those at the Fermi level are averaged over about 0.1 eV, so beside a steep edge they take in its tail.", "The rest of the states lies in shells that aren't named, such as most elements' outer s, or in no orbital, as between the atoms. Most metals' empty p shells aren't projected on, so their neighbours' counts and shares take in part of that weight."], "structure": {"cell": {"a": 3.181, "c": 8.21}, "sites": [["Mo", "2a", 0, 0, 0], ["Al", "2a", 0, 0, 0.3162], ["P", "2a", 0, 0, 0.6384]], "relaxed_in": "r²SCAN", "starting_structure": "a calculated one from the Alexandria database"}, "values": {"filled_shells": {"Mo 4d": {"electrons_per_atom": 5.7, "centre_eV": -3.15, "lower_mark_eV": -7.4, "upper_mark_eV": -1.0}, "Al 3p": {"electrons_per_atom": 2.0, "centre_eV": null, "lower_mark_eV": null, "upper_mark_eV": -1.7}, "P 3p": {"electrons_per_atom": 3.4, "centre_eV": -5.34, "lower_mark_eV": -8.2, "upper_mark_eV": -2.6}}, "states_at_the_fermi_level_per_eV_per_atom": 0.082, "mean_states_per_eV_per_atom_in_ranges_from_the_fermi_level": {"−1.5 to 0 eV": 0.27, "−0.3 to 0 eV": 0.064, "0 to 0.3 eV": 0.099, "0 to 1.5 eV": 0.42}, "shares_at_the_fermi_level_percent": {"Mo 4d": 77, "P 3p": 10, "Al 3p": 6, "the rest": 8}, "states_at_the_fermi_level_per_eV_per_atom_of_its_element": {"Mo 4d": 0.19, "Al 3p": 0.014, "P 3p": 0.024}}, "ground_state": {"method": "r²SCAN", "program": "our DFT code", "energy_above_hull_meV_per_atom": 84, "magnetic_order": "none"}, "notes_on_the_results": {"notes": ["Part of Al 3p lies far down, among the s bands, which pull its lower mark down to −12.7 eV, and can pull its centre too, which comes out at −5.12 eV, so neither is given as a value.", "Within 1.5 eV of the Fermi level the density of states, per eV and atom and averaged over about 0.1 eV, is highest (0.83) at +1.45 eV. Within 1.5 eV of the Fermi level it is lowest (0.058) at −0.25 eV."]}, "run_times": {"this_property": ["Our DFT code, r²SCAN single point with density of states (3 atoms, 12×12×12 k-mesh, 22×22×22 k-mesh for the density of states): 35 s on 4 vCPUs (Intel Xeon)."]}}